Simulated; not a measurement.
{"formula": "Ba2CuAu4Ga3", "space_group": "P-4m2", "property": "relaxed structure and formation energy", "method": {"name": "r²SCAN", "program": "our DFT code", "known_error": "On alloys and other crystals with few anions or none in our tests, it missed measured formation enthalpies by 0.05 eV per atom and volumes by 1.5% on average. Its competing phases and elements may have used any of our builds. Put on one zero, their energies agreed within 0.13 meV per atom in nine of ten, but about one magnetic run in fifty ended in another state."}, "notes": ["A learned potential took the relaxation's first steps, and DFT finished it. No distortion of lower symmetry was looked for, except any that an order of spins or orbitals brings, so the crystal may be unstable against one.", "The values with spin–orbit coupling rest on a further run, with no atom moved. All the others leave it out. In our tests on six compounds, our DFT code and VASP differed by 0.01 eV per atom on average in the coupling's effect on the formation energy.", "The hull is built from a list of measured and predicted phases of these elements, in the same method. Most of those were relaxed by a learned potential and then loosely by DFT, which in a few left the potential's cell as it was.", "In our tests the cohesive energies of 22 transition metals missed by 0.4 eV per atom on average, and a compound carries its elements' errors in proportion.", "The states at the Fermi level are averaged over about 0.1 eV.", "A label such as Au1 counts that element's sites, in the structure's order.", "The formation energy is relative to bcc Ba, fcc Cu, fcc Au and α-Ga.", "Our list of phases has no other structure of this formula, so none was compared."], "structure": {"cell": {"a": 4.638, "c": 10.45}, "sites": [["Ba", "2g", 0, 0.5, 0.2441], ["Cu", "1a", 0, 0, 0], ["Au", "1c", 0.5, 0.5, 0.5], ["Au", "1d", 0, 0, 0.5], ["Au", "2g", 0, 0.5, 0.8777], ["Ga", "1b", 0.5, 0.5, 0], ["Ga", "2g", 0, 0.5, 0.6209]], "relaxed_in": "r²SCAN", "before_relaxation": {"source": "a calculated one from the Alexandria database", "space_group": "P-4m2", "cell": {"a": 4.702, "c": 10.586}, "sites": [["Ba", "2g", 0, 0.5, 0.2436], ["Cu", "1a", 0, 0, 0], ["Au", "1c", 0.5, 0.5, 0.5], ["Au", "1d", 0, 0, 0.5], ["Au", "2g", 0, 0.5, 0.8767], ["Ga", "1b", 0.5, 0.5, 0], ["Ga", "2g", 0, 0.5, 0.6207]]}}, "values": {"formation_energy_eV_per_atom": -0.55, "energy_above_hull_meV_per_atom": 44, "cohesive_energy_eV_per_atom": 3.57, "band_gap_eV": 0.0, "states_at_fermi_level_per_eV_per_atom": 0.53, "unenhanced_sommerfeld_coefficient_mJ_per_K2_per_mol_of_atoms": 1.25, "density_g_per_cm3": 9.86, "volume_Å3_per_atom": 22.48, "magnetic_order": "none", "formation_energy_with_spin_orbit_eV_per_atom": -0.563, "band_gap_with_spin_orbit_eV": 0.0, "states_at_fermi_level_with_spin_orbit_per_eV_per_atom": 0.5, "dimensions_of_bonding": 3, "is_polar": false, "nearest_neighbours_Å": {"Au–Ga": 2.64, "Cu–Au": 2.65, "Ba–Cu": 3.45}, "neighbours": {"Ba": "2 Cu at 3.45 Å, 6 Ga (2 at 3.45 and 4 at 3.57 Å) and 8 Au (4 at 3.52 and 4 at 3.54 Å)", "Cu": "4 Au at 2.65 Å, 4 Ga at 3.28 Å and 4 Ba at 3.45 Å", "Au1 and Au2": "4 Ga at 2.64 Å, 4 Au at 3.28 Å and 4 Ba at 3.54 Å", "Au3": "2 Cu at 2.65 Å, 3 Ga (2 at 2.65 and 1 at 2.68 Å) and 4 Ba at 3.52 Å", "Ga1": "4 Au at 2.65 Å, 4 Cu at 3.28 Å and 4 Ba at 3.45 Å", "Ga2": "5 Au (4 at 2.64 and 1 at 2.68 Å) and 4 Ba at 3.57 Å"}, "lowest_mixture_of_other_formulas": [{"formula": "BaAu2Ga2", "space_group": "P4/nmm", "share_of_atoms": 0.667, "formation_energy_eV_per_atom": -0.625, "structure_is_by_analogy": true}, {"formula": "BaAu2", "space_group": "P6/mmm", "share_of_atoms": 0.2, "formation_energy_eV_per_atom": -0.816, "structure_is_from": "the Materials Project"}, {"formula": "Cu3Ga", "space_group": "P6_3/mmc", "share_of_atoms": 0.133, "formation_energy_eV_per_atom": -0.105, "structure_is_from": "the Materials Project"}], "energy_above_that_mixture_meV_per_atom": 44}, "notes_on_the_results": {"notes": ["No lower state came from starting with parallel spins."]}, "run_times": {"relaxation_and_ground_state": ["The learned potential PET-MAD, first guess at the structure, which DFT may not use (10 atoms): 11 s on 4 vCPUs (Intel Xeon).", "Our DFT code, r²SCAN single point, 5 runs (10 atoms): from 14 s (144 k-points, light settings) to 27 s (384 k-points) on 4 vCPUs, summing to 1.8 min.", "Our DFT code, r²SCAN relaxation (10 atoms, 192 k-points, 7 steps): 17 s on 16 vCPUs (AMD EPYC).", "Our DFT code, r²SCAN single point with band energies (10 atoms, 196 k-points, bands at 121 k-points): 18 s on 16 vCPUs (AMD EPYC).", "Our DFT code, r²SCAN single point with density of states (10 atoms, 147 k-points, 1,176-point k-mesh for the density of states): 27 s on 16 vCPUs (AMD EPYC).", "Our DFT code, r²SCAN+SOC single point with density of states (10 atoms, 147 k-points, 1,176-point k-mesh for the density of states): 62 s on 16 vCPUs (AMD EPYC).", "Together these used 41 vCPU-minutes."]}}